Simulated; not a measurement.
{"formula": "Mg2OsH4", "space_group": "Cmcm", "property": "orbital make-up of the electronic states", "method": {"name": "r²SCAN, with Löwdin's projections of the states", "program": "our DFT code", "known_error": "In our tests on 61 crystals, our DFT code and VASP agreed within 0.05 eV on a centre and 1 point on a share nine times in ten, but another choice of orbitals often changes a share by 10 to 60% of itself, and typically moves a centre by 0.1 eV, or by 0.3 for an early metal's d and 0.7 for a metal's p."}, "notes": ["Our DFT code projects the states on free atoms' orbitals, made orthogonal by Löwdin's method, and our own script averages over energy, so counts and shares are approximate.", "A shell's centre is the mean energy of the middle 80% of its filled states, over all its element's atoms, and its marks are the means around their 10% and 90% points. Its count includes its share of the bonds, so a formally empty shell has one too.", "Energies are from the valence-band top, and states are counted down to −12 eV. A shell may have gaps between its marks, so its centre is a mean and needn't be a level. Weight in a distant band can pull a mark far out, and the centre too.", "The shares of the highest filled and the lowest empty state are means over any states that are degenerate with them. Those within 0.3 eV can differ, since a flatter band nearby can outweigh that state.", "The rest of the states lies in shells that aren't named, such as most elements' outer s, or in no orbital, as between the atoms. Most metals' empty p shells aren't projected on, so their neighbours' counts and shares take in part of that weight.", "These states are calculated without spin–orbit coupling, which would split Os 5d.", "The remaining notes are on the crystal's structure and ground state.", "The gap in r²SCAN is typically 20 to 30% too narrow, by our tests.", "With spin–orbit coupling a gap in r²SCAN is usually too narrow, so it needn't be nearer the real one than the gap without."], "structure": {"cell": {"a": 7.041, "b": 8.384, "c": 4.808}, "sites": [["Mg", "8g", 0.2067, 0.1413, 0.25], ["Os", "4c", 0, 0.8658, 0.25], ["H", "8f", 0, 0.2808, 0.5149], ["H", "8g", 0.2396, 0.8853, 0.25]], "relaxed_in": "r²SCAN", "starting_structure": "a calculated one, made by putting other elements into a structure from the Materials Project or the Crystallography Open Database and relaxing it with the learned potential PET-OMat"}, "values": {"filled_shells": {"Os 5d": {"electrons_per_atom": 7.7, "centre_eV": -2.26, "lower_mark_eV": -5.4, "upper_mark_eV": -0.7}, "H 1s": {"electrons_per_atom": 1.3, "centre_eV": -5.28, "lower_mark_eV": -7.9, "upper_mark_eV": -2.2}}, "shares_within_0.3_eV_of_the_valence_band_top_percent": {"Os 5d": 70, "H 1s": 15, "the rest": 15}, "shares_within_0.3_eV_of_the_conduction_band_bottom_percent": {"Os 5d": 46, "H 1s": 24, "the rest": 29}, "shares_of_the_highest_filled_state_percent": {"H 1s": 35, "Os 5d": 32, "the rest": 33}, "shares_of_the_lowest_empty_state_percent": {"Os 5d": 54, "H 1s": 26, "the rest": 20}}, "ground_state": {"method": "r²SCAN", "program": "our DFT code", "energy_above_hull_meV_per_atom": 0, "magnetic_order": "none"}, "run_times": {"this_property": ["Our DFT code, r²SCAN single point with density of states (14 atoms, 5×5×5 k-mesh, 1,452-point k-mesh for the density of states): 16 s on 16 vCPUs (Intel Xeon)."]}}